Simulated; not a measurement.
{"formula": "Nb2RhCu", "space_group": "P4/mmm", "property": "orbital make-up of the electronic states", "method": {"name": "r²SCAN, with Löwdin's projections of the states", "program": "our DFT code", "known_error": "In our tests on 61 crystals, our DFT code and VASP agreed within 0.05 eV on a centre and 1 point on a share nine times in ten, but another choice of orbitals often changes a share by 10 to 60% of itself, and typically moves a centre by 0.1 eV, or by 0.3 for an early metal's d and 0.7 for a metal's p."}, "notes": ["Our DFT code projects the states on free atoms' orbitals, made orthogonal by Löwdin's method, and our own script averages over energy, so counts and shares are approximate.", "A shell's centre is the mean energy of the middle 80% of its filled states, over all its element's atoms, and its marks are the means around their 10% and 90% points. Its count includes its share of the bonds, so a formally empty shell has one too.", "Energies are from the Fermi level, and states are counted down to −12 eV, or −17 for Nb 4d. A shell may have gaps between its marks, so its centre is a mean and needn't be a level. Weight in a distant band can pull a mark far out, and the centre too.", "Densities of states are of both spins, and are converged to about 5%, except beside narrow peaks and in dips. Those at the Fermi level are averaged over about 0.1 eV, so beside a steep edge they take in its tail.", "The rest of the states lies in shells that aren't named, such as most elements' outer s, or in no orbital, as between the atoms. Most metals' empty p shells aren't projected on, so their neighbours' counts and shares take in part of that weight."], "values": {"filled_shells": {"Nb 4d": {"electrons_per_atom": 4.3, "centre_eV": -2.37, "lower_mark_eV": -4.8, "upper_mark_eV": -0.4}, "Rh 4d": {"electrons_per_atom": 8.3, "centre_eV": -3.07, "lower_mark_eV": -4.7, "upper_mark_eV": -1.2}, "Cu 3d": {"electrons_per_atom": 9.6, "centre_eV": -3.38, "lower_mark_eV": -4.4, "upper_mark_eV": -2.1}}, "states_at_the_fermi_level_per_eV_per_atom": 0.71, "mean_states_per_eV_per_atom_in_ranges_from_the_fermi_level": {"−1.5 to 0 eV": 0.91, "−0.3 to 0 eV": 0.77, "0 to 0.3 eV": 0.66, "0 to 1.5 eV": 0.74}, "shares_at_the_fermi_level_percent": {"Nb 4d": 64, "Rh 4d": 18, "Cu 3d": 6, "the rest": 12}, "states_at_the_fermi_level_per_eV_per_atom_of_its_element": {"Nb 4d": 0.91, "Rh 4d": 0.52, "Cu 3d": 0.16}}, "structure": {"cell": {"a": 3.909, "c": 3.966}, "sites": [["Nb", "2e", 0, 0.5, 0.5], ["Rh", "1a", 0, 0, 0], ["Cu", "1c", 0.5, 0.5, 0]], "relaxed_in": "r²SCAN", "starting_structure": "a calculated one from the Alexandria database"}, "ground_state": {"method": "r²SCAN", "program": "our DFT code", "energy_above_hull_meV_per_atom": 66, "magnetic_order": "none"}, "notes_on_the_results": {"notes": ["Within 1.5 eV of the Fermi level the density of states, per eV and atom and averaged over about 0.1 eV, is highest (1.12) at −1.30 eV. Within 1.5 eV of the Fermi level it is lowest (0.57) at +0.35 eV."]}, "run_times": {"this_property": ["Our DFT code, r²SCAN single point with density of states (4 atoms, 9×9×9 k-mesh, 17×17×17 k-mesh for the density of states): 24 s on 4 vCPUs (Intel Xeon)."]}}